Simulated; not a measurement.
{"formula": "Ba6AuAs2N", "space_group": "P2_1/c", "property": "Bader charges", "method": {"name": "r²SCAN+rVV10, with Bader's analysis of the density", "program": "our DFT code", "known_error": "In our tests on over 100 crystals, our DFT code's and VASP's mean charges of an element differed by 0.01 e in the median, and by about 0.3 e at most, in perchlorates, where our DFT code's match a calculation with all the electrons."}, "notes": ["Sites are numbered by element in the order of the structure's list, and are given only where an element's atoms differ by 0.05 e or more.", "A Bader charge is not an oxidation state: in a salt it's usually smaller, and in an alloy it also counts how the atoms share the space.", "Our own script averages the atoms' charges, and gives any maximum of the density on a bond between two like atoms of a non-metal or metalloid to those atoms.", "Electrons between the atoms, as in an electride, count as an atom's unless the density has a maximum there.", "The values leave out spin–orbit coupling."], "structure": {"cell": {"a": 7.602, "b": 8.54, "c": 12.827, "beta": 123.01}, "sites": [["Ba", "4e", 0.1379, 0.1662, 0.4381], ["Ba", "4e", 0.283, 0.7092, 0.4304], ["Ba", "4e", 0.4182, 0.0546, 0.2731], ["Au", "2a", 0, 0, 0], ["As", "4e", 0.1934, 0.1022, 0.7441], ["N", "2d", 0.5, 0, 0.5]], "relaxed_in": "r²SCAN+rVV10", "starting_structure": "a calculated one from the Alexandria database"}, "values": {"mean_charges_e": {"Ba": 1.17, "Au": -1.42, "As": -1.87, "N": -1.84}, "charges_of_unlike_sites_e": {"Ba1": 1.22, "Ba2": 1.17, "Ba3": 1.11}, "mean_basin_volumes_Å3": {"Ba": 32.0, "Au": 44.5, "As": 46.2, "N": 20.5}}, "ground_state": {"method": "r²SCAN+rVV10", "program": "our DFT code", "energy_above_hull_meV_per_atom": 80, "magnetic_order": "none"}, "run_times": {"this_property": ["Our DFT code, r²SCAN+rVV10 single point with Bader charges (20 atoms, 126 k-points): 66 s on 16 vCPUs (Intel Xeon)."]}}